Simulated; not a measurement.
{"material": "amorphous Zn₅₈Sn₂₆In₁₆ oxide", "nominal_atomic_percent": {"In": 6.84, "O": 57.26, "Sn": 11.11, "Zn": 24.79}, "how_its_cells_were_made": "The learned potential PET-MAD-S 1.6 cooled 6 melts of about 100 atoms (starting temperature 3100 to 3800 K) at 67 to 84 K/ps, with its pressure corrected to DFT's, to 45% of their starting temperature, and then to 300 K in a few ps. VASP, in r²SCAN+rVV10 without spin, then relaxed each glass's atoms and volume at 0 K. Springs kept the hot anions from pairing. So fast a quench leaves more disorder than a real glass has, and the composition may really crystallise or unmix.", "cell": "Number 4 of 6. One cell's values scatter about the glass's.", "atoms_in_the_cell": {"In": 8, "O": 59, "Sn": 11, "Zn": 25}, "structure": {"method": "A learned potential's quench, last relaxed in r²SCAN+rVV10 by our DFT code.", "cubic_cell_side_angstrom": 10.81, "positions_angstrom": {"In": [[1.88, 6.59, 1.19], [9.11, 1.78, 3.88], [6.76, 9.46, 4.09], [4.71, 10.12, 9.46], [9.97, 0.37, 9.75], [1.12, 5.6, 9.0], [7.39, 0.01, 1.14], [10.65, 0.57, 6.56]], "O": [[4.26, 6.74, 8.22], [7.79, 1.81, 2.26], [1.39, 7.22, 7.78], [2.15, 2.2, 3.09], [9.24, 7.58, 8.11], [8.06, 4.57, 1.84], [3.16, 10.62, 1.72], [6.52, 7.52, 3.11], [6.29, 1.33, 7.74], [3.61, 9.41, 7.72], [3.31, 7.54, 2.58], [1.07, 9.28, 2.64], [2.67, 10.6, 9.79], [0.43, 1.51, 8.51], [5.06, 5.7, 0.73], [0.28, 8.12, 4.92], [2.77, 5.48, 10.24], [8.11, 9.21, 10.79], [5.46, 9.74, 5.77], [5.25, 8.55, 10.77], [4.78, 2.01, 5.24], [5.33, 4.08, 6.76], [8.47, 9.61, 2.77], [10.47, 3.19, 2.92], [4.98, 3.55, 9.48], [4.89, 2.94, 1.79], [5.76, 10.34, 2.42], [2.46, 4.54, 1.86], [10.18, 4.76, 8.01], [5.49, 4.82, 3.63], [9.02, 0.12, 7.82], [7.91, 3.45, 4.63], [0.24, 0.9, 0.82], [7.66, 3.76, 10.15], [0.29, 5.17, 5.32], [10.47, 3.72, 0.3], [8.48, 6.73, 0.5], [0.15, 6.41, 10.65], [8.21, 1.26, 10.39], [0.18, 9.38, 10.01], [7.54, 0.91, 5.35], [0.12, 6.36, 2.51], [2.14, 4.29, 7.55], [8.58, 6.09, 5.25], [5.59, 0.82, 10.62], [6.3, 9.22, 8.24], [0.85, 9.74, 7.2], [10.53, 0.38, 4.47], [7.92, 3.63, 7.26], [3.02, 1.51, 7.28], [6.95, 6.17, 9.15], [2.48, 2.58, 10.75], [2.77, 10.19, 4.74], [3.2, 7.29, 5.48], [8.15, 9.05, 5.7], [2.47, 8.13, 10.6], [10.53, 2.66, 5.9], [2.76, 4.18, 4.95], [6.18, 6.86, 6.2]], "Sn": [[9.8, 5.38, 1.24], [4.69, 8.02, 6.76], [7.32, 10.42, 6.95], [6.59, 2.61, 6.02], [3.58, 3.21, 6.48], [1.05, 2.68, 1.42], [6.54, 2.24, 9.52], [2.18, 8.41, 4.14], [1.84, 9.0, 8.78], [9.34, 4.36, 6.02], [3.85, 4.03, 0.32]], "Zn": [[10.6, 8.14, 6.86], [6.71, 6.0, 4.54], [7.93, 7.38, 6.78], [6.91, 5.39, 0.29], [9.66, 7.92, 10.02], [5.5, 5.27, 8.23], [8.42, 4.96, 8.76], [0.99, 3.48, 4.35], [0.51, 3.19, 7.71], [3.92, 0.22, 6.03], [10.21, 6.54, 4.25], [6.97, 8.06, 9.68], [10.18, 9.47, 3.62], [2.02, 5.84, 6.14], [1.96, 0.33, 3.29], [4.94, 6.39, 2.58], [4.13, 7.03, 10.13], [6.69, 3.5, 2.77], [7.85, 8.04, 1.72], [2.32, 1.55, 9.12], [8.75, 2.79, 0.78], [3.74, 3.68, 3.33], [4.34, 9.09, 1.64], [4.54, 1.08, 1.66], [1.53, 10.08, 0.73]]}}, "density": {"method": "The volume that VASP's r²SCAN+rVV10 gave after the learned potential's quench.", "known_error": "It was 4% from the measured density (root mean square) in 45 oxide glasses and dense films.", "g_per_cm3": 6.31}, "thermal_conductivity": {"method": "Calculated by the harmonic theory of Allen and Feldman, in r²SCAN+rVV10 without spin, by our plane-wave PAW DFT code. That relaxed the cell's atoms again at its volume, to 0.003 eV/Å, and found its force constants by perturbation theory, at 500 eV and Γ. They were interpolated to 4×4×4 wavevectors, with the long-ranged forces of the Born charges. A mode's diffusivity sums its couplings to the others by the heat flux, and we gave that sum's delta function a Gaussian's standard deviation of 0.95 meV, which is four spacings of the lower half of the modes. The modes have Bose–Einstein statistics, and the structure is frozen at every temperature. Anharmonicity, the long free paths of sound waves, any electrons' heat and a film's interfaces are left out.", "known_error": "It usually reads low, and it failed its check on films. For about 55 bulk oxide glasses at room temperature, it gave a median 0.8 of the measured value, and 0.65 to 1.1 for eight in ten. About a quarter of those were measured as diffusivities, which we multiplied by our own heat capacities. For 19 oxide and nitride films the median was 0.8 too, but that range was 0.5 to 1.6, and it predicted the changes between one laboratory's films no better than assuming none. In–Zn and In–Ga–Zn oxides read 0.45 to 0.75, and no oxide of Hf or Zr could be checked. Other temperatures are nearly unchecked, and the cold values can be much lower still, as Si₃N₄'s was at 100 K.", "at_300_k_w_per_m_k": 0.836, "along_x_y_and_z_at_300_k_w_per_m_k": [0.854, 0.847, 0.807], "by_temperature_w_per_m_k": {"100 K": 0.479, "150 K": 0.624, "200 K": 0.723, "250 K": 0.79, "300 K": 0.836, "400 K": 0.891, "500 K": 0.92, "600 K": 0.938}}, "dielectric_response": {"method": "Perturbation theory in r²SCAN+rVV10 by our DFT code, on a shifted 2×2×2 mesh, with the ions' part from the harmonic modes at Γ. One soft mode can dominate that part in a cell.", "known_error": "These weren't themselves checked against measurements. In 356 oxide cells both constants were a median 2% above those of a method in VASP, whose static constant erred by about 25% against measured oxides. That one was 1.6 to 1.8 times too high for five of nine films with much La or Zr, and only 0.4 to 0.6 of the four highest measured constants, those of Nb₂O₅, SrTa₂O₆, LaLuO₃ and a bismuth borate.", "electronic_dielectric_constant": 4.41, "static_dielectric_constant": 14.2, "mean_born_charges_e": {"In": 3.27, "O": -2.09, "Sn": 3.9, "Zn": 2.18}}, "run_times": ["r²SCAN+rVV10 relaxation, perturbation theory with a field and Allen–Feldman sums in our DFT code (103 atoms): 614 s on 16 vCPUs (AMD EPYC)."]}